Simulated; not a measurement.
{"formula": "Ca2TiTaN4", "space_group": "P2/m", "property": "orbital make-up of the electronic states", "method": {"name": "r²SCAN, with Löwdin's projections of the states", "program": "our DFT code", "known_error": "In our tests on 61 crystals, our DFT code and VASP agreed within 0.05 eV on a centre and 1 point on a share nine times in ten, but another choice of orbitals often changes a share by 10 to 60% of itself, and typically moves a centre by 0.1 eV, or by 0.3 for an early metal's d and 0.7 for a metal's p."}, "notes": ["Our DFT code projects the states on free atoms' orbitals, made orthogonal by Löwdin's method, and our own script averages over energy, so counts and shares are approximate.", "A shell's centre is the mean energy of the middle 80% of its filled states, over all its element's atoms, and its marks are the means around their 10% and 90% points. Its count includes its share of the bonds, so a formally empty shell has one too.", "What a shell has below the lowest energy that is counted, as in the 2s bands of N, O and F, is left out, so its count can be short.", "Energies are from the Fermi level, and states are counted down to −12 eV. A shell may have gaps between its marks, so its centre is a mean and needn't be a level. Weight in a distant band can pull a mark far out, and the centre too.", "Densities of states are of both spins, and are converged to about 5%, except beside narrow peaks and in dips. Those at the Fermi level are averaged over about 0.1 eV, so beside a steep edge they take in its tail.", "The rest of the states lies in shells that aren't named, such as most elements' outer s, or in no orbital, as between the atoms. Most metals' empty p shells aren't projected on, so their neighbours' counts and shares take in part of that weight.", "The empty d shell of Ca is projected on for the shares, and not for the counts.", "The d shell of Ca is wide enough to take in part of the neighbours' states, so its weight at the Fermi level can be too high.", "These states are calculated without spin–orbit coupling, which would split Ta 5d."], "structure": {"cell": {"a": 5.443, "b": 3.149, "c": 5.793, "beta": 108.28}, "sites": [["Ca", "1a", 0, 0, 0], ["Ca", "1e", 0.5, 0.5, 0], ["Ti", "1f", 0, 0.5, 0.5], ["Ta", "1g", 0.5, 0, 0.5], ["N", "2m", 0.2379, 0, 0.7068], ["N", "2n", 0.2648, 0.5, 0.29]], "relaxed_in": "r²SCAN", "starting_structure": "a calculated one from the Alexandria database"}, "values": {"filled_shells": {"Ti 3d": {"electrons_per_atom": 2.3, "centre_eV": -4.06, "lower_mark_eV": -5.9, "upper_mark_eV": -0.8}, "Ta 5d": {"electrons_per_atom": 2.8, "centre_eV": -5.04, "lower_mark_eV": -6.4, "upper_mark_eV": -1.8}, "N 2p": {"electrons_per_atom": 4.4, "centre_eV": -4.28, "lower_mark_eV": -6.0, "upper_mark_eV": -2.7}}, "states_at_the_fermi_level_per_eV_per_atom": 0.23, "mean_states_per_eV_per_atom_in_ranges_from_the_fermi_level": {"−1.5 to 0 eV": 0.083, "−0.3 to 0 eV": 0.19, "0 to 0.3 eV": 0.32, "0 to 1.5 eV": 0.4}, "shares_at_the_fermi_level_percent": {"Ti 3d": 38, "Ta 5d": 24, "N 2p": 17, "Ca 3d": 16, "the rest": 4}, "states_at_the_fermi_level_per_eV_per_atom_of_its_element": {"Ca 3d": 0.15, "Ti 3d": 0.7, "Ta 5d": 0.45, "N 2p": 0.08}}, "ground_state": {"method": "r²SCAN", "program": "our DFT code", "energy_above_hull_meV_per_atom": 37, "magnetic_order": "none"}, "notes_on_the_results": {"notes": ["Within 1.5 eV of the Fermi level the density of states, per eV and atom and averaged over about 0.1 eV, is highest (0.59) at +0.55 eV. Unaveraged, it is under 0.002, as in a gap or a very light band, from about −1.68 to −1.23 eV."]}, "run_times": {"this_property": ["Our DFT code, r²SCAN single point with density of states, 2 runs (8 atoms, 539 k-points, 3,276-point k-mesh for the density of states): 18 to 21 s each on 16 vCPUs (AMD EPYC).", "Of these, the runs added for the analysis of the shells (methods run: r²SCAN) used 5.6 vCPU-minutes.", "Of these, the runs added for the analysis of the Fermi level (methods run: r²SCAN) used 4.8 vCPU-minutes.", "A calculation may also rest on runs that weren't added for it."]}}